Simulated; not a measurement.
{"formula": "BaIn4Sn3", "space_group": "P4/mmm", "property": "orbital make-up of the electronic states", "method": {"name": "r²SCAN, with Löwdin's projections of the states", "program": "our DFT code", "known_error": "In our tests on 61 crystals, our DFT code and VASP agreed within 0.05 eV on a centre and 1 point on a share nine times in ten, but another choice of orbitals often changes a share by 10 to 60% of itself, and typically moves a centre by 0.1 eV, or by 0.3 for an early metal's d and 0.7 for a metal's p."}, "notes": ["Our DFT code projects the states on free atoms' orbitals, made orthogonal by Löwdin's method, and our own script averages over energy, so counts and shares are approximate.", "A shell's centre is the mean energy of the middle 80% of its filled states, over all its element's atoms, and its marks are the means around their 10% and 90% points. Its count includes its share of the bonds, so a formally empty shell has one too.", "Energies are from the Fermi level, and states are counted down to −17 eV. A shell may have gaps between its marks, so its centre is a mean and needn't be a level. Weight in a distant band can pull a mark far out, and the centre too.", "Densities of states are of both spins, and are converged to about 5%, except beside narrow peaks and in dips. Those at the Fermi level are averaged over about 0.1 eV, so beside a steep edge they take in its tail.", "The rest of the states lies in shells that aren't named, such as most elements' outer s, or in no orbital, as between the atoms. Most metals' empty p shells aren't projected on, so their neighbours' counts and shares take in part of that weight.", "The empty d shell of Ba is projected on for the shares, and not for the counts.", "The d shell of Ba is wide enough to take in part of the neighbours' states, so its weight at the Fermi level can be too high.", "These states are calculated without spin–orbit coupling, which would split Ba 5p, In 5p and Sn 5p.", "The remaining notes are on the crystal's structure and ground state.", "r²SCAN puts grey tin, the reference for Sn, about 0.1 eV per atom too far below white tin, the metal (against the real difference in Mehl et al., arXiv:2010.07168). So a metal's formation energy can be about 0.1 eV too high for each Sn atom, as our fit to measured intermetallics also finds, with a wide scatter. That changes its energy above the hull only where elemental Sn is a competing phase."], "values": {"filled_shells": {"Ba 5p": {"electrons_per_atom": 6.0, "centre_eV": -14.71, "lower_mark_eV": -14.9, "upper_mark_eV": -14.7}, "In 5s": {"electrons_per_atom": 1.3, "centre_eV": -5.3, "lower_mark_eV": -9.0, "upper_mark_eV": -1.5}, "In 5p": {"electrons_per_atom": 1.9, "centre_eV": -3.4, "lower_mark_eV": -8.7, "upper_mark_eV": -0.6}, "Sn 5s": {"electrons_per_atom": 1.4, "centre_eV": -7.49, "lower_mark_eV": -9.6, "upper_mark_eV": -2.9}, "Sn 5p": {"electrons_per_atom": 2.8, "centre_eV": -3.07, "lower_mark_eV": -6.8, "upper_mark_eV": -0.9}}, "states_at_the_fermi_level_per_eV_per_atom": 0.31, "mean_states_per_eV_per_atom_in_ranges_from_the_fermi_level": {"−1.5 to 0 eV": 0.39, "−0.3 to 0 eV": 0.35, "0 to 0.3 eV": 0.34, "0 to 1.5 eV": 0.5}, "shares_at_the_fermi_level_percent": {"In 5p": 41, "Sn 5p": 22, "In 5s": 12, "Ba 5d": 11, "Sn 5s": 9, "the rest": 4}, "states_at_the_fermi_level_per_eV_per_atom_of_its_element": {"Ba 5d": 0.28, "In 5s": 0.078, "In 5p": 0.26, "Sn 5s": 0.077, "Sn 5p": 0.19}}, "structure": {"cell": {"a": 5.53, "c": 8.087}, "sites": [["Ba", "1a", 0, 0, 0], ["In", "4i", 0, 0.5, 0.3172], ["Sn", "1b", 0, 0, 0.5], ["Sn", "2h", 0.5, 0.5, 0.1774]], "relaxed_in": "r²SCAN", "starting_structure": "a calculated one from the Alexandria database"}, "ground_state": {"method": "r²SCAN", "program": "our DFT code", "energy_above_hull_meV_per_atom": 70, "magnetic_order": "none"}, "notes_on_the_results": {"notes": ["Within 1.5 eV of the Fermi level the density of states, per eV and atom and averaged over about 0.1 eV, is highest (0.62) at +0.75 eV. Within 1.5 eV of the Fermi level it is lowest (0.31) at the Fermi level."]}, "run_times": {"this_property": ["Our DFT code, r²SCAN single point with density of states, 2 runs (8 atoms, 245 k-points, 1,152-point k-mesh for the density of states): 15 to 16 s each on 16 vCPUs (AMD EPYC).", "Of these, the runs added for the analysis of the shells (methods run: r²SCAN) used 4.0 vCPU-minutes.", "Of these, the runs added for the analysis of the Fermi level (methods run: r²SCAN) used 4.3 vCPU-minutes.", "A calculation may also rest on runs that weren't added for it."]}}